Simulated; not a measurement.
{"subject": "A step of wet etching: the Si–Si bond of SiH₂F–SiH₃, attacked in water by HF, with 3 further water molecules", "context": "The cluster is a free molecule that stands for one site of silicon, with no lattice to hold it. The etchant is met in dilute HF. Clusters and etchants are crossed systematically, so this needn't be a workable etch, and one step's rate isn't a film's etch rate.", "cluster_smiles": "F[SiH2:1][SiH3:2]", "etchant_smiles": "[FH:3]", "numbered_atoms": "1 is the centre, 2 leaves it, and 3 or an atom like it attacks. Protons on N, O, S and halogens are free to move, so the names are of the starting forms.", "total_charge": 0, "method": {"search": "A learned potential (OrbMol-v2), with a correction for the solvent that we fitted to DFT, searched at random for the complexes, intermediates and saddles, with protons passing directly or by way of the other molecules. It kept only paths on which the named etchant breaks the named bond, though a water may bind the centre too, and which leave the cluster's other bonds whole. So an attack by another of the molecules, on another bond or on a capping group may be faster. Most of that search ran on a quicker network that we taught to copy the potential, which then refined the lowest. All structures are closed shells, so no path by way of radicals, or of the solid's own electrons and holes, was searched.", "structures_and_vibrations": "B3LYP-D4 in PySCF, in a C-PCM continuum of water with SMD's radii (but at least 2 Å for metals), then converged the lowest candidates, followed each saddle downhill to both its ends by relaxations in short steps, and gave the vibrations, by differences of its forces. Its basis is def2-SVP on H to F, and def2-TZVP on heavier atoms without the main groups' f functions, with diffuse functions on N, chalcogens and halogens. Every structure, vibration and energy here is from DFT or beyond. ", "energies": "Final energies are single points by PySCF, in the def2-TZVPD basis with density fitting, in SMD's continuum of water at 25 °C, with SMD18's radii for Br and I and at least 2 Å for each metal. Elements past Kr have def2's scalar-relativistic core potentials, and there is no other relativity, no spin–orbit coupling and no counterpoise correction. The second continuum is C-PCM, with 1.2 times the van der Waals radii (1.32 Å for H, and at least 2.4 Å for metals) and no surface tensions. The values in a vacuum are on the same structures. There most ions with two or more negative charges don't bind their last electrons, which only the basis holds in. CCSD(T) is a composite estimate of its basis limit in a vacuum, with ωB97M-V's solvation energy added: Hartree–Fock in quadruple zeta, MP2's correlation extrapolated from triple and quadruple zeta (both by PySCF), and Psi4's DLPNO-CCSD(T) less its local MP2 in triple zeta, with its normal cut-offs, but for a tight one on pairs and looser ones on triples. The bases are jun-cc-pV(n+d)Z for H, B to F and Al to Cl, cc-pwCVnZ for the d block, and aug-cc-pwCVnZ less its highest diffuse shell for the heavier p block, with core potentials from Cu on. The d block's outer cores and the heavier p block's d shells are correlated, and other cores are frozen. On 14 small reactions of ours, the local approximation was 0.014 eV (0.6% of their mean size) from canonical CCSD(T) on average, and at most 0.04 eV (3%), and bound every complex a little too weakly.", "charges_and_bond_orders": "Charges, Wiberg's bond orders (both in intrinsic atomic orbitals) and frontier levels are ωB97M-V's in SMD. Atoms are numbered by their lines in that point's own structure, and angles are in degrees.", "free_energies": "A free energy adds to each method's energy the zero-point and thermal terms of a rigid rotor and harmonic oscillator, with Grimme's free-rotor entropy for soft modes, at 1 mol/L. Each state is the lowest arrangement that was found for it, with no symmetry number or entropy of conformers, so values are for one bond. Changes of conformer and of hydrogen bonds, the moves of protons away from an intermediate's centre or within the reactants' and products' complexes, and a metal's uptake of water are all taken to be fast.", "barriers_and_rates": "The barrier is the largest rise in free energy along the path, from the separate reactants, their complex, or any intermediate that is reached before that rise's top. B3LYP-D4, with estimated thermal terms, judges which minima off the path are so reached. But where such a minimum seemed deep enough to raise the barrier, and its way in lay within about 30 kJ/mol of that top, ωB97M-V at 25 °C settles it for all methods. Every method's barrier is along the path that is lowest by ωB97M-V, which needn't be its own lowest. Rates are Eyring's, with no tunnelling or recrossing. The continuum is that of pure water at 25 °C at every temperature, which is a rough stand-in for a hot or concentrated bath, and its own entropy is counted in the energy. Bringing molecules together costs a gas's entropy here, so a barrier from the separate reactants probably grows too fast with temperature, by roughly 15 kJ/mol in 100 K, and these rates give no reliable activation energy."}, "known_errors": "These calculations missed their check against measurements, in every method. On 31 measured rates of molecules in water, ωB97M-V's barriers are 13 kJ/mol (17%) off on average, which is over a hundredfold in rate. It orders 49 of 53 clearly different pairs of molecules' rates rightly, but its differences are about as far off as the measured ones are large. Against 19 etch rates of Si, Ge and their compounds, each taken as one site's barrier, it's 27 kJ/mol (30%) off, and orders only 16 of 21 clear pairs rightly, so it doesn't predict selectivities. Its 22 activation energies are 30 kJ/mol (51%) too low on average. No molecule tested an oxidation, fluoride's attack on Si, or any bond of Si or Ge but Si–O, and nothing tested HfO₂, ZrO₂, a low-k film or any III–V compound but AlN. For Si–Si and Si–H bonds, ωB97M-V's barriers are 4 kJ/mol (5%) off on average against five etch rates of silicon, in baths with no oxidant. In our own tests, three new searches in place of the one, with an earlier and less thorough way of following them up, moved 102 barriers by 4 kJ/mol (6%) on average, 13 of them by over 10, and by at most 26. Converging and vibrating the structures again in a triple-zeta basis on every atom moved 21 smaller cases' barriers by 1.2 kJ/mol (1.4%) on average, and by at most 4. The forces leave out the grid's response. Adding it, on a finer grid, moved 34 structures' free energies by 0.3 kJ/mol on average (0.4% of a typical barrier), and by at most 3.", "separate_reactants": {"about": "The zero of every level is the cluster alone at 1 mol/L, and the etchant together with its waters at 1 mol/L, each in the continuum.", "cluster": {"centre": "Si2", "centre's_charge": 0.93, "centre's_neighbours": [{"atoms": "Si2–Si3", "group": "SiH₃, which leaves", "length_ang": 2.348, "bond_order": 0.98, "charge": 0.37}, {"atoms": "Si2–F1", "group": "F", "length_ang": 1.64, "bond_order": 0.6, "charge": -0.6, "hydrogen_bonds_accepted": 0, "angle_from_the_leaving_atom": 109}, {"atoms": "Si2–H4", "group": "H", "length_ang": 1.483, "bond_order": 0.92, "charge": -0.16, "angle_from_the_leaving_atom": 113}, {"atoms": "Si2–H5", "group": "H", "length_ang": 1.483, "bond_order": 0.92, "charge": -0.16, "angle_from_the_leaving_atom": 113}], "highest_filled_eV": -10.294, "lowest_empty_eV": 0.876}, "etchant_with_its_waters": {"molecules": "HF + 3 H₂O", "highest_filled_eV": -11.694}}, "mechanism": "associative: the centre takes a new group, and the bond breaks afterwards", "lowest_path_found": [{"point": "the reactants' complex", "molecules": "Si₂H₅F + HF + 3 H₂O", "free_energy_at_25_C_kJ_per_mol": {"ωB97M-V": 24.4, "PBE0-D3(BJ)": 26.1, "r²SCAN-D4": 25.5, "LC-ωPBE-D3(BJ)": 25.7, "CCSD(T)": 28.9, "ωB97M-V in C-PCM": 25.3}, "energy_without_thermal_terms_by_ωB97M-V_kJ_per_mol": -24.0, "centre": "Si2", "centre's_charge": 0.9, "centre's_neighbours": [{"atoms": "Si2–Si3", "group": "SiH₃, which leaves", "length_ang": 2.347, "bond_order": 0.98, "charge": 0.36}, {"atoms": "Si2–F1", "group": "F", "length_ang": 1.663, "bond_order": 0.55, "charge": -0.62, "hydrogen_bonds_accepted": 0, "angle_from_the_leaving_atom": 105}, {"atoms": "Si2–H8", "group": "H", "length_ang": 1.478, "bond_order": 0.92, "charge": -0.16, "angle_from_the_leaving_atom": 116}, {"atoms": "Si2–H9", "group": "H", "length_ang": 1.478, "bond_order": 0.92, "charge": -0.17, "angle_from_the_leaving_atom": 115}]}, {"point": "saddle 1", "what": "Between the two ends of its descents, Si2–F4 forms.", "unstable_mode_per_cm": "67i", "that_mode_mostly_changes": ["Si2–F4", "O5–H14"], "free_energy_at_25_C_kJ_per_mol": {"ωB97M-V": 29.0, "PBE0-D3(BJ)": 30.0, "r²SCAN-D4": 24.4, "LC-ωPBE-D3(BJ)": 29.3, "CCSD(T)": 39.1, "ωB97M-V in C-PCM": 37.2}, "energy_without_thermal_terms_by_ωB97M-V_kJ_per_mol": -20.6, "centre": "Si2", "centre's_charge": 0.91, "centre's_neighbours": [{"atoms": "Si2–Si3", "group": "SiH₃, which leaves", "length_ang": 2.345, "bond_order": 0.98, "charge": 0.36}, {"atoms": "Si2–F1", "group": "F", "length_ang": 1.67, "bond_order": 0.54, "charge": -0.63, "hydrogen_bonds_accepted": 0, "angle_from_the_leaving_atom": 104}, {"atoms": "Si2–F4", "group": "F", "length_ang": 2.412, "bond_order": 0.13, "charge": -0.59, "hydrogen_bonds_accepted": 2, "angle_from_the_leaving_atom": 77}, {"atoms": "Si2–H8", "group": "H", "length_ang": 1.478, "bond_order": 0.92, "charge": -0.17, "angle_from_the_leaving_atom": 117}, {"atoms": "Si2–H9", "group": "H", "length_ang": 1.479, "bond_order": 0.92, "charge": -0.17, "angle_from_the_leaving_atom": 116}], "other_changing_bonds": [{"atoms": "O5–H14", "length_ang": 1.147, "bond_order": 0.48}]}, {"point": "intermediate 1", "what": "an adduct", "molecules": "Si₂H₅F₂⁻ + H₃O⁺ + 2 H₂O", "free_energy_at_25_C_kJ_per_mol": {"ωB97M-V": 28.6, "PBE0-D3(BJ)": 29.4, "r²SCAN-D4": 24.0, "LC-ωPBE-D3(BJ)": 28.7, "CCSD(T)": 43.3, "ωB97M-V in C-PCM": 43.6}, "energy_without_thermal_terms_by_ωB97M-V_kJ_per_mol": -26.2, "centre": "Si2", "centre's_charge": 0.95, "centre's_neighbours": [{"atoms": "Si2–Si3", "group": "SiH₃, which leaves", "length_ang": 2.353, "bond_order": 0.96, "charge": 0.32}, {"atoms": "Si2–F1", "group": "F", "length_ang": 1.936, "bond_order": 0.31, "charge": -0.63, "hydrogen_bonds_accepted": 2, "angle_from_the_leaving_atom": 85}, {"atoms": "Si2–F4", "group": "F", "length_ang": 1.734, "bond_order": 0.46, "charge": -0.68, "hydrogen_bonds_accepted": 0, "angle_from_the_leaving_atom": 96}, {"atoms": "Si2–H8", "group": "H", "length_ang": 1.484, "bond_order": 0.91, "charge": -0.19, "angle_from_the_leaving_atom": 120}, {"atoms": "Si2–H9", "group": "H", "length_ang": 1.484, "bond_order": 0.91, "charge": -0.19, "angle_from_the_leaving_atom": 120}], "imaginary_modes_counted_as_real_per_cm": ["13i"]}, {"point": "saddle 2", "what": "Between the two ends of its descents, Si2–Si3 breaks and H13 moves from O6 to Si3.", "unstable_mode_per_cm": "123i", "that_mode_mostly_changes": ["Si2–Si3"], "free_energy_at_25_C_kJ_per_mol": {"ωB97M-V": 83.7, "PBE0-D3(BJ)": 84.3, "r²SCAN-D4": 78.9, "LC-ωPBE-D3(BJ)": 98.2, "CCSD(T)": 94.7, "ωB97M-V in C-PCM": 97.2}, "energy_without_thermal_terms_by_ωB97M-V_kJ_per_mol": 37.5, "centre": "Si2", "centre's_charge": 1.37, "centre's_neighbours": [{"atoms": "Si2–Si3", "group": "SiH₃, which leaves", "length_ang": 2.971, "bond_order": 0.35, "charge": -0.14}, {"atoms": "Si2–F1", "group": "F", "length_ang": 1.654, "bond_order": 0.55, "charge": -0.62, "hydrogen_bonds_accepted": 0, "angle_from_the_leaving_atom": 167}, {"atoms": "Si2–F4", "group": "F", "length_ang": 1.633, "bond_order": 0.59, "charge": -0.58, "hydrogen_bonds_accepted": 1, "angle_from_the_leaving_atom": 89}, {"atoms": "Si2–H8", "group": "H", "length_ang": 1.47, "bond_order": 0.86, "charge": -0.18, "angle_from_the_leaving_atom": 67}, {"atoms": "Si2–H9", "group": "H", "length_ang": 1.466, "bond_order": 0.88, "charge": -0.19, "angle_from_the_leaving_atom": 87}], "other_changing_bonds": [{"atoms": "Si3–H13", "length_ang": 2.245, "bond_order": 0.16}, {"atoms": "O6–H13", "length_ang": 1.027, "bond_order": 0.67}]}, {"point": "the products' complex", "molecules": "SiH₄OF₂ + SiH₄ + 2 H₂O", "free_energy_at_25_C_kJ_per_mol": {"ωB97M-V": -103.2, "PBE0-D3(BJ)": -76.7, "r²SCAN-D4": -90.2, "LC-ωPBE-D3(BJ)": -88.0, "CCSD(T)": -97.7, "ωB97M-V in C-PCM": -98.6}, "energy_without_thermal_terms_by_ωB97M-V_kJ_per_mol": -144.7, "centre": "Si2", "centre's_charge": 1.46, "centre's_neighbours": [{"atoms": "Si2–Si3", "group": "SiH₄, which leaves", "length_ang": 4.776, "bond_order": 0, "charge": 0.59}, {"atoms": "Si2–F1", "group": "F", "length_ang": 1.643, "bond_order": 0.59, "charge": -0.6, "hydrogen_bonds_accepted": 0}, {"atoms": "Si2–F4", "group": "F", "length_ang": 1.692, "bond_order": 0.51, "charge": -0.66, "hydrogen_bonds_accepted": 0}, {"atoms": "Si2–O5", "group": "OH₂", "length_ang": 1.958, "bond_order": 0.38, "charge": -0.72, "hydrogen_bonds_accepted": 0}, {"atoms": "Si2–H8", "group": "H", "length_ang": 1.473, "bond_order": 0.86, "charge": -0.23}, {"atoms": "Si2–H9", "group": "H", "length_ang": 1.473, "bond_order": 0.86, "charge": -0.23}], "imaginary_modes_counted_as_real_per_cm": ["14i"]}], "barrier": {"at_25_C_kJ_per_mol": {"ωB97M-V": 83.7, "PBE0-D3(BJ)": 84.3, "r²SCAN-D4": 78.9, "LC-ωPBE-D3(BJ)": 98.2, "CCSD(T)": 94.7, "ωB97M-V in C-PCM": 97.2}, "range_over_the_methods_kJ_per_mol": 19.3, "that_range_as_percent_of_ωB97M-V's_barrier": 23, "by_ωB97M-V_it_runs": "from the separate reactants to saddle 2", "its_parts_by_ωB97M-V_kJ_per_mol": {"energy_in_a_vacuum": 93.8, "the_continuum": -56.2, "zero_point_energy": 2.3, "thermal_enthalpy": 2.3, "minus_T_times_entropy": 41.5}, "the_same_rise_by_the_structures'_B3LYP-D4_kJ_per_mol": 105.2}, "rates": [{"celsius": 25, "barrier_by_ωB97M-V_kJ_per_mol": 83.7, "log10_of_the_rate_per_second_with_1_mol_per_L_of_etchant": {"ωB97M-V": -1.9, "PBE0-D3(BJ)": -2.0, "r²SCAN-D4": -1.0, "LC-ωPBE-D3(BJ)": -4.4, "CCSD(T)": -3.8, "ωB97M-V in C-PCM": -4.2}, "log10_of_the_dilute_rate_constant_from_the_separate_reactants_by_ωB97M-V_L_per_mol_s": -1.9}, {"celsius": 80, "barrier_by_ωB97M-V_kJ_per_mol": 92.0, "log10_of_the_rate_per_second_with_1_mol_per_L_of_etchant": {"ωB97M-V": -0.7, "PBE0-D3(BJ)": -0.8, "r²SCAN-D4": 0.0, "LC-ωPBE-D3(BJ)": -2.9, "CCSD(T)": -2.4, "ωB97M-V in C-PCM": -2.7}}], "net_reaction": {"about": "That bond's reaction with the neutral reagent, between separate molecules in the continuum with no explicit water, each at 1 mol/L but for water, which is pure. Against eight measured equilibria, ωB97M-V's net reactions are 28 kJ/mol (109%) too favourable for the four in which HF replaces a borate's OH, and 6 (47%) off on average for the rest. Against the NBS tables (Wagman et al., J. Phys. Chem. Ref. Data 11, Suppl. 2, 1982), ωB97M-V in SMD hydrates a lone HF 14 kJ/mol (43%) too weakly, and a water 4 kJ/mol (16%) too strongly, which by itself makes the side with HF too high.", "smiles": "F + F[SiH2][SiH3] >> F[SiH2]F + [SiH4]", "free_energy_at_25_C_kJ_per_mol": {"ωB97M-V": -147.7, "PBE0-D3(BJ)": -125.5, "r²SCAN-D4": -142.9, "LC-ωPBE-D3(BJ)": -132.2, "CCSD(T)": -144.3, "ωB97M-V in C-PCM": -149.1}, "energy_without_thermal_terms_by_ωB97M-V_kJ_per_mol": -142.9}, "other_saddles_or_held_points": {"about": "These are the structures' own B3LYP-D4 energies, with no thermal terms, above the reactants' complex. None is on the paths above.", "list": [{"between": ["the reactants' complex", "an adduct"], "is_a_saddle": false, "energy_kJ_per_mol": 14.2, "changing_bonds_ang": ["Si–O 3.37"]}, {"between": ["intermediate 1", "an intermediate with the bond broken and a new group on the centre"], "is_a_saddle": true, "energy_kJ_per_mol": 85.3, "changing_bonds_ang": ["Si–Si 3.13"]}, {"between": ["the products' complex", "an intermediate with the bond broken and a new group on the centre"], "is_a_saddle": true, "energy_kJ_per_mol": 85.5, "changing_bonds_ang": ["Si–H 2.23", "O–H 1.14", "O–H 1.29", "O–H 1.03"]}]}, "starts_in_the_search": 8724, "series": ["Si–SiH₃, with H or F on the centre, in which what changes is the number of F groups on the centre", "SiH₂F–SiH₃ with each etchant"], "structures_ang": {"the separate cluster": ["F 0.768 0.328 -2.106", "Si 0.997 -0.154 -0.556", "Si -1.007 0.138 0.632", "H 2.106 0.674 -0.023", "H 1.417 -1.574 -0.622", "H -2.090 -0.667 0.011", "H -0.794 -0.316 2.031", "H -1.397 1.571 0.634"], "the reactants' complex": ["F 0.748 0.629 3.593", "Si 0.153 0.163 2.112", "Si 1.050 -1.973 1.734", "F 0.076 2.191 -2.759", "O 0.948 -0.411 -2.225", "O -0.835 -0.416 -0.196", "O -1.616 2.024 -1.031", "H -1.308 0.219 2.325", "H 0.652 1.228 1.217", "H -0.038 -2.966 1.542", "H 1.905 -1.963 0.518", "H 1.885 -2.412 2.886", "H -0.658 2.153 -2.054", "H 0.797 0.514 -2.506", "H 1.858 -0.428 -1.890", "H -0.176 -0.531 -0.933", "H -1.455 -1.158 -0.267", "H -2.516 2.028 -1.396", "H -1.471 1.109 -0.669"], "saddle 1": ["F 0.571 2.575 -3.266", "Si 0.036 1.336 -2.281", "Si 0.740 1.972 -0.136", "F -0.777 -0.467 -0.902", "O 0.820 -2.046 -0.199", "O 0.255 -1.940 2.309", "O -1.884 -0.411 1.584", "H -1.419 1.368 -2.535", "H 0.720 0.169 -2.878", "H 1.538 3.228 -0.187", "H -0.432 2.211 0.746", "H 1.585 0.916 0.478", "H 0.904 -1.432 2.819", "H 0.044 -1.296 -0.588", "H 0.617 -2.931 -0.547", "H -0.528 -1.339 2.199", "H 0.678 -2.075 0.817", "H -1.882 0.500 1.916", "H -1.585 -0.339 0.650"], "intermediate 1": ["F 0.491 -0.505 -0.992", "Si -0.137 0.757 -2.318", "Si -1.060 1.902 -0.480", "F -0.687 1.871 -3.528", "O 0.509 -1.485 2.516", "O -0.982 -2.036 0.581", "O 2.048 -0.103 1.106", "H -0.858 -0.396 -2.911", "H 1.295 0.941 -2.660", "H -2.012 1.028 0.264", "H -1.797 3.145 -0.845", "H 0.005 2.290 0.489", "H -1.869 -1.651 0.670", "H 1.214 -0.886 2.004", "H 0.961 -2.284 2.841", "H -0.176 -1.772 1.764", "H -0.520 -1.484 -0.101", "H 2.031 0.838 1.346", "H 1.544 -0.170 0.254"], "saddle 2": ["F -1.029 2.098 2.490", "Si -0.635 1.656 0.945", "Si -0.122 1.473 -1.976", "F 0.949 1.368 1.220", "O 2.196 -1.215 1.230", "O 0.476 -1.435 -0.648", "O -1.671 -2.460 0.315", "H -0.905 2.917 0.240", "H -1.455 0.449 0.801", "H 0.255 0.766 -3.265", "H 0.728 2.718 -2.098", "H -1.481 2.021 -2.357", "H 0.256 -0.466 -0.909", "H 2.087 -0.274 1.458", "H 3.118 -1.304 0.937", "H 1.194 -1.390 0.090", "H -0.376 -1.850 -0.248", "H -2.085 -1.824 0.922", "H -1.500 -3.249 0.854"], "the products' complex": ["F 1.266 0.024 -1.074", "Si 2.322 0.381 0.133", "Si -1.750 -0.498 -2.202", "F 3.637 0.526 -0.923", "O 0.835 0.230 1.397", "O -1.100 2.035 1.097", "O -0.203 -2.212 1.566", "H 2.359 1.793 0.551", "H 2.880 -0.776 0.852", "H -1.535 -1.432 -1.071", "H -0.739 -0.737 -3.258", "H -1.665 0.903 -1.725", "H -3.105 -0.731 -2.765", "H 0.409 -0.673 1.480", "H 0.100 0.903 1.292", "H -0.779 2.933 1.278", "H -1.382 2.058 0.168", "H -0.828 -2.351 0.836", "H -0.722 -2.374 2.370"]}, "run_times": ["search by a learned potential (OrbMol-v2) plus a model of solvation, 2 runs (11 to 19 atoms): 238 to 978 s each on 16 vCPUs (AMD EPYC).", "convergence of saddles, with the descents to their ends, by B3LYP-D4 in C-PCM water, in PySCF, 7 runs (19 atoms): 37 to 469 s each on 8 vCPUs (AMD EPYC, Intel Xeon).", "relaxation of the lowest candidates by B3LYP-D4 in C-PCM water, in PySCF, 5 runs (19 atoms): 29 to 268 s each on 8 vCPUs (AMD EPYC, Intel Xeon).", "vibrations by B3LYP-D4 in C-PCM water, in PySCF, 5 runs (19 atoms): 220 to 284 s each on 16 vCPUs (AMD EPYC, Intel Xeon).", "search by a learned potential (OrbMol-v2) plus a model of solvation, 4 runs (2 to 8 atoms): 11 to 25 s each on 4 vCPUs (AMD EPYC).", "relaxation of the lowest candidates by B3LYP-D4 in C-PCM water, in PySCF, 5 runs (2 to 11 atoms): 12 to 117 s each on 4 vCPUs (AMD EPYC).", "vibrations by B3LYP-D4 in C-PCM water, in PySCF, 5 runs (2 to 11 atoms): 7 to 113 s each on 4 vCPUs (AMD EPYC).", "def2-TZVPD single points in PySCF, in four functionals in SMD water, and in ωB97M-V also in C-PCM and a vacuum, 10 runs (2 to 19 atoms): 11 to 330 s each on 4 vCPUs (AMD EPYC, Intel Xeon)."]}